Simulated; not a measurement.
{"formula": "BaSrTi2O6", "space_group": "P4/mmm", "property": "surface energy and band edges", "of": {"face": "(1 0 1)", "termination": "half a plane of BaO, with TiO2 at 0.88 Å beneath it as cut"}, "method": {"name": "r²SCAN on a slab, with HSE06 for the band edges that are marked so", "program": "dft", "known_error": "In our tests on ten faces, ionisation energies were on average 0.4 eV off in HSE06 and 0.8 in r²SCAN, and up to 1.1 and 1.7 too low (MgO), and seven faces' affinities 0.3 and 0.4 eV off on average, and up to 0.9 and 1.2; the surface energy is untested."}, "notes": ["The cut leaves half of one plane on each side, and a face that ends in a whole plane can have very different values.", "The slab is bare and stoichiometric. A learned potential (PET-OMat) chose its cut and starting positions, from which r²SCAN relaxed it, with its middle held. A reconstruction may have been missed.", "The remaining notes are on the crystal's structure and ground state.", "The gap in r²SCAN is typically 20 to 30% too narrow, by our tests."], "caution": "Some of these results are doubtful; see the notes after them.", "values": {"surface_energy_J_per_m2": 1.15, "ionisation_energy_eV": 5.66, "electron_affinity_eV": 3.45, "ionisation_energy_hse06_eV": 6.37, "electron_affinity_hse06_eV": 3.1, "gap_at_face_eV": 2.21, "tensile_surface_stress_averaged_over_directions_N_per_m": 0.3, "outer_atoms_move_out_from_slab_middle_A": {"O": -0.14, "Ba": 0.11}}, "structure": {"cell": {"a": 3.951, "c": 7.899}, "sites": [["Ba", "1a", 0, 0, 0], ["Sr", "1b", 0, 0, 0.5], ["Ti", "2h", 0.5, 0.5, 0.2551], ["O", "1c", 0.5, 0.5, 0], ["O", "1d", 0.5, 0.5, 0.5], ["O", "4i", 0, 0.5, 0.2583]], "relaxed_in": "r²SCAN", "starting_structure": "a calculated one from the Alexandria database", "slab": {"atoms": 100, "thickness_A": 17.7, "surface_cell": {"a": 7.9, "b": 8.83, "gamma": 90.0}}}, "ground_state": {"method": "r²SCAN", "program": "dft", "energy_above_hull_meV_per_atom": 5, "magnetic_order": "none"}, "notes_on_the_results": {"notes": ["Relaxing moves O atoms by up to 2.1 Å, so the values are of a face that has rearranged, and may no longer end as it was cut.", "The surface stress isn't converged with thickness: a thinner slab gives 0.8 N/m.", "The cut breaks 17.2 Ba–O (2.79 to 2.84 Å), 11.5 Sr–O (2.75 to 2.79 Å) and 8.6 Ti–O (1.93 to 1.98 Å) bonds per nm², for the two new faces together.", "Another cut of this face gives 1.18 J/m²."]}, "run_times": {"this_property": ["The learned potential PET-OMat, first guess at the structure, which DFT may not use (10 atoms): 8 s on 4 vCPUs (Intel Xeon).", "The learned potential PET-OMat, screening and relaxations of candidate slabs, 3 runs (at most 128 atoms): from 51 s (1 face) to 7.4 min (12 faces) on 16 vCPUs, summing to 9.8 min.", "r²SCAN single point, 10 runs: from 4 s (10 atoms, 126 k-points) to 40 s (30 atoms, 36 k-points, cell with vacuum) on 4 vCPUs, summing to 3.0 min.", "r²SCAN single point, 7 runs (cell with vacuum): from 21 s (50 atoms, 18 k-points) to 72 s (100 atoms, 9 k-points) on 16 vCPUs (AMD EPYC), summing to 4.5 min.", "r²SCAN single point (60 atoms, 9 k-points, cell with vacuum): 4 s on one H100 GPU.", "r²SCAN relaxation in a fixed cell, 2 runs (cell with vacuum): 4 s (20 atoms, 25 k-points, 5 steps) and 6 s (60 atoms, 6 k-points, 9 steps) on one H100 GPU.", "r²SCAN relaxation in a fixed cell, 6 runs (cell with vacuum): from 17 s (30 atoms, 15 k-points, 6 steps) to 3.0 min (100 atoms, 6 k-points, 11 steps) on 16 vCPUs (AMD EPYC), summing to 8.1 min.", "r²SCAN single point with band energies, 4 runs (cell with vacuum): from 20 s (30 atoms, 36 k-points, bands at 23 k-points) to 2.1 min (100 atoms, 9 k-points, bands at 16 k-points) on 16 vCPUs (AMD EPYC), summing to 5.4 min.", "r²SCAN single point with band energies (10 atoms, 64 k-points, bands at 1 k-point): 9 s on 4 vCPUs (AMD EPYC).", "HSE06 single point (10 atoms, 64 k-points): 9 s on 16 vCPUs (AMD EPYC).", "HSE06 single point, 4 runs (cell with vacuum): from 57 s (20 atoms, 16 k-points) to 70 min (60 atoms, 4 k-points) on 16 vCPUs, summing to 2.4 h.", "Together these used 46 vCPU-hours and 13 s of an H100.", "These runs were for 4 cuts of its faces together."]}}